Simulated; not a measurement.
{"formula": "CaMgSi2O6", "space_group": "C2/c", "property": "point defect", "of": {"defect": "Si vacancy"}, "method": {"name": "HSE06 supercell at one k-point, with the atoms held where r²SCAN left them after a search in PBEsol, and corrected for its size", "program": "VASP 6.6.1, with our DFT code for the band gap and the permittivities, and pydefect 0.10.1 for the correction", "known_error": "This sort of defect wasn't checked systematically, but donors' levels deeper than 0.1 eV were 0.3 eV from measured ones on average, and anion vacancies' 0.5 eV."}, "notes": ["Charges from +2 to −4 were calculated, in a supercell of 80 atoms whose images lie 9.8 Å apart. There, at one mean-value k-point, away from Γ, VASP relaxed 60 defect structures with PBEsol, and then, with r²SCAN, the best at each charge that the defect held. A relaxation stops, often at its first step in the second functional, once it is predicted to gain under 4 meV more in the first or 8 meV in the second, and that gain is counted. One that runs out of steps may have up to 50 meV left. The size correction (after Kumagai and Oba) uses a static permittivity of 7.3 to 9.5 by axis.", "Each charge's spin was chosen at a k-point that splits degenerate levels, and in PBEsol unless another came close there, so a higher one may be the true one. Only the nearest neighbours are listed, so longer bonds may be left out.", "The remaining notes are on the crystal's structure and ground state.", "The gap in r²SCAN is typically 20 to 30% too narrow, by our tests."], "caution": "Some of these results are doubtful; see the notes after them.", "values": {"host_band_gap_eV": 7.01, "stable_charges": [2, 1, 0, -1, -2, -3, -4], "transition_levels": [{"charges": "+2/+1", "above_valence_band_eV": 0.32, "below_conduction_band_eV": 6.68}, {"charges": "+1/0", "above_valence_band_eV": 2.05, "below_conduction_band_eV": 4.96}, {"charges": "0/-1", "above_valence_band_eV": 2.3, "below_conduction_band_eV": 4.71}, {"charges": "-1/-2", "above_valence_band_eV": 3.99, "below_conduction_band_eV": 3.02}, {"charges": "-2/-3", "above_valence_band_eV": 4.03, "below_conduction_band_eV": 2.98}, {"charges": "-3/-4", "above_valence_band_eV": 4.56, "below_conduction_band_eV": 2.45}]}, "structure": {"cell": {"a": 9.759, "b": 8.907, "c": 5.26, "beta": 105.98}, "sites": [["Ca", "4e", 0, 0.1993, 0.25], ["Mg", "4e", 0, 0.5913, 0.25], ["Si", "8f", 0.2136, 0.0935, 0.7691], ["O", "8f", 0.1157, 0.4123, 0.1425], ["O", "8f", 0.1382, 0.2505, 0.6798], ["O", "8f", 0.1494, 0.0174, 0.0028]], "relaxed_in": "r²SCAN", "starting_structure": "a measured one from the Crystallography Open Database"}, "ground_state": {"method": "r²SCAN", "program": "our DFT code", "energy_above_hull_meV_per_atom": 0, "magnetic_order": "none"}, "notes_on_the_results": {"notes": ["VASP then ran HSE06 on seven of the defect's structures and on the perfect cell, with the atoms held. Those are the states that were stable in r²SCAN or might become so, and the hybrid hasn't tested any other charge. The valence-band top is the perfect cell's highest level, moved by r²SCAN's step from its k-point to the true top, and the gap of 7.0 eV is HSE06's by our DFT code.", "A hybrid can put a charge's structures and spins in another order than r²SCAN does, and tends to favour bonds between anions. So any other one that r²SCAN had relaxed was to be repeated too, if by r²SCAN's differences of energy it would come within 0.2 eV of being stable in HSE06, or within 0.8 eV where it has more such bonds than r²SCAN's choice. That added three runs, at a charge of +2 and 0. For the charge of +2, a state with one more such bond lies 0.07 eV below the first one that HSE06 ran, and takes its place. r²SCAN had put it 0.49 eV above its own choice.", "As the Fermi level rises through the gap, the defect's charge goes from +2 to +1, then 0, then −1, then −2, then −3, then −4. (+2/+1) lies 0.32 eV above the valence-band top and 6.68 eV below the conduction-band bottom. (+1/0) lies 2.05 eV above the valence-band top and 4.96 eV below the conduction-band bottom. (0/−1) lies 2.30 eV above the valence-band top and 4.71 eV below the conduction-band bottom. (−1/−2) lies 3.99 eV above the valence-band top and 3.02 eV below the conduction-band bottom. (−2/−3) lies 4.03 eV above the valence-band top and 2.98 eV below the conduction-band bottom. (−3/−4) lies 4.56 eV above the valence-band top and 2.45 eV below the conduction-band bottom.", "Counting from the valence-band top, the study from r²SCAN's energies, in the same gap, has (+2/+1) at 0.76 eV; (+1/0) at 1.88 eV; (0/−1) at 2.44 eV; (−1/−2) at 3.93 eV; (−2/−3) at 3.98 eV; (−3/−4) at 4.59 eV.", "At a charge of −4, one O atom nearby moves 1.2 Å away from the site, and then has 1 Si at 1.87 Å, 1 Mg at 2.10 Å and 2 Ca at 2.35 to 2.50 Å. At a charge of −3, with one unpaired electron and 90% of the atoms' spin on one O, one O atom nearby moves 1.2 Å away from the site, and then has 1 Si at 1.91 Å, 1 Mg at 2.12 Å and 2 Ca at 2.40 to 2.49 Å. At a charge of −2, one O atom nearby moves 1.2 Å, and then has 1 O at 1.51 Å. At a charge of −1, with one unpaired electron and 95% of the atoms' spin on two O, one O atom nearby moves 1.4 Å, and then has 1 O at 1.35 Å. At a charge of 0, with two unpaired electrons and 87% of the atoms' spin on two O, one O atom nearby moves 1.5 Å, into the empty site, and then has 1 O at 1.25 Å. At a charge of +1, with one unpaired electron and 79% of the atoms' spin on two O, one O atom nearby moves 1.7 Å, into the empty site, and then has 2 O at 1.35 to 1.38 Å. At a charge of +2, one O atom nearby moves 1.5 Å, into the empty site, and then has 2 O at 1.36 to 1.52 Å, while one other O atom moves 1.3 Å towards the site, and 4 atoms have between them formed 3 O–O bonds of 1.36 to 1.52 Å.", "At a charge of +1, HSE06 leaves a force of 1.7 eV/Å, net of any in the perfect cell, on an atom, so that state might gain up to some tenths of an eV by relaxing.", "At a charge of 0 at least one starting structure didn't settle, or rearranged the whole cell, and is left out. At a charge of −2 or above, the vacancy's holes can bond the anions around it in many ways. So further starting structures brought those anions together, or moved one towards the empty site. The most promising new structures, if any, were also relaxed in r²SCAN, and count where it finds them clearly lower. A still lower one isn't ruled out.", "The charge −2 is stable by only 0.02 eV, which is within this method's error, so it may not be stable at all. In the study in r²SCAN, the last hole at a charge of +2 is bound hardly more deeply, if at all, than one that traps itself in the perfect crystal, which gains 0.91 eV with its self-interaction avoided. So it may belong or pass to the host, and that charge may not be stable. HSE06 often makes so wide a gap too narrow, by a few tenths of an eV or, in the widest, by over 2 eV, so levels may lie further from one edge or both than is given, and one just inside the true gap may be missed.", "The remaining notes are on the crystal's structure and ground state.", "Learned potentials relaxed some other structures of this formula and put them higher, and DFT didn't calculate them, so one may still be lower."]}, "run_times": {"this_property": ["Our DFT code, r²SCAN single point (20 atoms, 45 k-points): 6 s on 4 vCPUs (AMD EPYC).", "Our DFT code, HSE06 single point (20 atoms, 30 k-points): 35 s on 16 vCPUs (AMD EPYC).", "Our DFT code, r²SCAN single point with band energies (20 atoms, 90 k-points, bands at 4 k-points): 21 s on 4 vCPUs (AMD EPYC).", "Our DFT code, r²SCAN DFPT Γ-point phonons, permittivity and Born charges with their ground state (20 atoms, 45 k-points, further k-points of its own for the field's response): 82 s on 16 vCPUs (Intel Xeon).", "pydefect, finite-size charge corrections, 58 runs: 2 to 4 s each on 4 vCPUs, summing to 2.5 min.", "Its runs, timed or not, include those on the perfect crystal, and the semilocal search for the defect's structures."]}}